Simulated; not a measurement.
{"material": "amorphous SiO₂/largely crystalline HfO₂ with an oxide layer of 50% Tc and 50% Yb", "family": "dipole layers between amorphous silica and largely crystalline hafnia", "design": {"dopant": "Tc", "codopant": "Yb", "share": 50}, "added_cations_1e14_per_cm2": {"Tc": 3.63, "Yb": 3.63}, "method": "Learned potentials made this structure. NEP89 quenched the two films, and PET-MAD relaxed them, and then, with every mass set to 25 u, melted the middle of the stack at 5000 K, held it at 3200 K for 4.5 ps, cooled it to 1400 K in 9 ps and then to 100 K, and relaxed it. r²SCAN in VASP at 420 eV (PAW, Γ point, dipole correction) then relaxed it for up to 12 steps, towards 0.12 eV/Å. Atoms tagged 0 stayed where the potentials put them, and those tagged 2 moved as one body. A threshold shift is the vacuum step of a blank, which is the same stack with a layer of HfO₂, less this stack's. The learned potential is poor for open 4f shells, so it melted Lu in place of Yb, and only the DFT relaxation tells the two apart. There Yb is trivalent, with its 4f electrons held in the core, so their levels are left out of the gap. In trials with Tc alone, no chain of bonds joined the silica to the hafnia in 8 of 11 cells. The shift of such a cell is that of two separate faces with the oxide between them, and not of a bonded gate stack. Our DFT code has no PAW file of Eu, Gd or Yb with 4f in the core, so VASP calculated these cells. The undoped ones are our DFT code's.", "check_against_measurements": "This method missed its check: for six elements, differences between mean shifts were 0.32 V off, where 0.25 was allowed and predicting no change gives 0.44. That supports a large change's direction, and not its size. The other quantities are unchecked. No measured shift was compared for Tc. No measured shift was compared for Yb.", "limits": "There is no silicon channel, gate metal or fixed charge, and the layer was put at the interface by hand. The potentials have no explicit long-range electrostatics. PET-MAD's energies favour large dipoles more than r²SCAN's do, so it probably exaggerates differences between layers. The slab's free faces can set its gap. The melt's height is fixed by an assumed volume for each oxide, which the added thickness mostly repeats.", "note": "This is one small glass. Its step scatters from glass to glass by 0.6 to 1.2 V, depending on the layer, so only the mean of many is a prediction. A state's shares are of its weight inside VASP's PAW spheres, and another division would give other shares.", "zero_of_the_shifts": "The blank only adds HfO₂ to HfO₂, which should shift nothing, yet its vacuum step lies 0.26 ± 0.05 V from that of the stack with no layer, for an unknown cause. So the zero of these shifts is unsure by about that much, and those from the blank were mostly more negative than the measured ones.", "r2SCAN": {"vacuum_step_hafnia_less_silica_eV": -2.123, "slab_gap_eV": 1.499, "highest_filled_state_shares": {"O": 0.82, "Si": 0.0, "Hf": 0.0, "Tc": 0.01, "Yb": 0.17}, "lowest_empty_state_shares": {"O": 0.33, "Si": 0.0, "Hf": 0.01, "Tc": 0.61, "Yb": 0.05}, "threshold_shift_V": 0.195, "largest_force_left_eV_per_angstrom": 0.438, "dopants": {"Tc": {"effective_coordination_number": 4.02, "oxygen_bond_angstrom": 1.724, "share_of_its_oxygens_on_Si": 0.06, "share_of_its_oxygens_on_Hf": 0.35}, "Yb": {"effective_coordination_number": 4.42, "oxygen_bond_angstrom": 2.143, "share_of_its_oxygens_on_Si": 0.27, "share_of_its_oxygens_on_Hf": 0.2}}, "Si_O_Si_bridges": 46, "oxygens_on_one_Si": 4, "O_O_bonds": 0}, "structure_from_the_learned_potentials": {"cell_angstrom": [10.5, 10.5, 31.0], "elements": "O O O O Si O O Si Si Si O O Si O O O O Si Si O O O O O Si Si O Si O O O O O Si Si Si O Si Si Si Si O O O O O O Si O O O O O O O O O O Si Si Si O O Si O O Si O O O Si O O O O O Hf O O Hf O O O O Hf O O O O O O O Hf O Hf O Hf O O Hf O O Hf Hf Hf Hf O Hf Hf O O Hf O O Hf O O O O O O Hf Hf O Hf O O O O O Hf Hf Hf O O Hf O Hf O O Hf O O O O O O O O Tc Yb O O O O Tc O O O Tc Yb O Tc Yb O Yb O O O O O O", "tags": "1011010000011000100100010110010101111111100011011001010111101110100100012111122221221221111122111222111211122112121221212111211212122222122112221111111111111111111111111111", "positions_angstrom": [[2.538, 6.88, 10.204], [8.428, 9.501, 7.526], [1.213, 2.534, 9.735], [1.108, 6.04, 13.114], [6.46, 1.243, 6.049], [7.126, 6.53, 11.771], [7.334, 5.438, 5.766], [0.918, 10.482, 6.563], [5.293, 10.36, 8.294], [8.407, 6.592, 6.225], [3.147, 2.494, 6.132], [0.782, 3.33, 19.345], [6.557, 7.88, 11.072], [2.041, 4.934, 6.103], [6.105, 4.55, 8.016], [6.341, 0.931, 7.642], [5.168, 10.402, 9.886], [0.314, 2.493, 8.376], [7.405, 8.448, 8.221], [1.813, 9.901, 10.287], [0.814, 1.424, 7.286], [8.409, 8.034, 5.394], [5.873, 8.886, 7.833], [4.556, 5.117, 10.274], [0.693, 5.272, 6.97], [5.249, 10.376, 11.51], [5.634, 1.4, 12.008], [3.574, 0.929, 6.178], [9.287, 2.164, 8.769], [5.356, 2.757, 9.768], [3.861, 0.274, 7.653], [1.932, 1.327, 12.0], [2.281, 0.068, 5.665], [0.559, 9.437, 9.371], [2.677, 5.946, 13.634], [0.149, 5.095, 12.189], [3.704, 6.397, 12.446], [1.024, 6.614, 9.731], [9.06, 1.227, 10.073], [7.467, 5.049, 12.447], [2.202, 10.225, 11.85], [7.872, 6.982, 7.717], [10.147, 10.115, 5.615], [5.003, 0.852, 5.379], [6.329, 9.232, 11.991], [0.148, 7.952, 9.808], [0.218, 3.897, 7.635], [6.417, 2.378, 10.943], [1.396, 9.387, 12.945], [9.927, 5.966, 6.199], [1.153, 6.205, 8.198], [5.059, 7.59, 10.508], [7.592, 0.254, 5.389], [3.797, 9.998, 12.102], [3.555, 4.084, 8.143], [7.501, 1.3, 10.374], [3.18, 4.543, 14.17], [9.103, 5.062, 12.655], [0.872, 2.325, 11.336], [6.264, 4.364, 6.384], [3.945, 6.49, 10.863], [9.748, 10.316, 9.72], [0.232, 5.543, 10.63], [4.898, 4.13, 9.057], [9.842, 1.777, 11.384], [6.743, 2.852, 5.935], [3.355, 4.049, 6.517], [0.882, 3.656, 12.227], [0.94, 9.397, 7.767], [4.732, 4.597, 5.829], [8.635, 9.6, 5.916], [7.494, 8.36, 9.835], [4.58, 9.547, 23.805], [8.365, 9.53, 20.025], [10.306, 6.722, 15.72], [5.917, 4.249, 21.759], [9.635, 4.495, 20.197], [7.348, 0.8, 25.565], [2.05, 9.545, 23.599], [0.808, 2.547, 25.187], [7.348, 7.803, 25.577], [8.368, 6.122, 20.02], [7.348, 4.296, 25.571], [4.905, 4.301, 25.614], [4.515, 0.803, 20.161], [4.905, 7.795, 25.616], [4.584, 2.549, 23.8], [8.438, 7.808, 21.951], [8.461, 0.772, 21.916], [8.442, 4.345, 21.912], [3.201, 4.27, 21.928], [3.048, 9.422, 19.928], [6.053, 2.548, 25.194], [9.827, 9.546, 23.808], [4.469, 4.294, 20.277], [2.312, 7.866, 17.155], [7.084, 2.557, 21.454], [4.906, 0.799, 25.616], [7.299, 6.056, 23.616], [6.052, 9.547, 25.197], [0.617, 4.279, 21.658], [3.165, 7.819, 21.937], [9.52, 0.68, 20.148], [0.803, 6.048, 25.19], [1.821, 2.621, 21.538], [1.781, 9.604, 21.455], [0.636, 0.978, 21.361], [3.465, 7.797, 24.085], [6.048, 6.048, 25.197], [0.369, 6.154, 19.96], [1.366, 4.283, 16.864], [8.712, 7.799, 24.098], [2.615, 10.109, 15.883], [7.298, 9.549, 23.612], [7.012, 6.025, 21.517], [4.582, 6.049, 23.797], [10.16, 4.301, 25.618], [9.86, 9.68, 15.71], [2.102, 7.8, 25.563], [5.963, 0.835, 21.695], [9.828, 6.051, 23.804], [1.764, 6.106, 21.47], [6.979, 9.525, 21.527], [3.188, 0.75, 21.906], [3.468, 4.298, 24.082], [3.642, 3.96, 18.138], [5.618, 5.974, 19.969], [2.055, 2.55, 23.599], [5.566, 9.496, 20.05], [2.102, 4.294, 25.556], [4.475, 7.723, 20.306], [3.47, 0.798, 24.082], [8.716, 4.299, 24.097], [10.161, 0.799, 25.616], [9.831, 2.551, 23.804], [0.807, 9.545, 25.189], [0.64, 7.92, 21.692], [8.718, 0.798, 24.094], [2.101, 0.795, 25.553], [5.896, 7.742, 21.792], [9.663, 7.833, 20.265], [2.052, 6.054, 23.603], [10.159, 7.796, 25.621], [7.304, 2.553, 23.61], [9.361, 0.778, 17.98], [7.139, 10.389, 16.387], [1.864, 1.695, 17.456], [5.021, 2.187, 15.484], [0.45, 9.616, 19.683], [3.952, 7.387, 16.572], [2.186, 9.993, 18.012], [8.894, 1.764, 15.44], [9.451, 7.807, 18.093], [2.755, 7.118, 14.787], [5.653, 2.564, 19.897], [2.025, 3.303, 18.042], [4.88, 8.505, 15.662], [3.072, 2.452, 19.998], [9.471, 4.95, 17.856], [9.217, 6.453, 17.015], [4.671, 0.351, 16.122], [7.104, 3.751, 11.464], [8.785, 0.384, 16.373], [5.045, 4.102, 14.904], [7.646, 6.482, 16.417], [1.357, 8.751, 14.872], [4.144, 0.446, 18.143], [6.629, 4.814, 13.776], [3.136, 6.018, 20.04], [4.625, 7.712, 18.147], [8.665, 2.584, 20.027], [4.47, 5.764, 16.337]]}, "structure_after_r2SCAN": {"cell_angstrom": [10.5, 10.5, 31.0], "elements": "O O O O Si O O Si Si Si O O Si O O O O Si Si O O O O O Si Si O Si O O O O O Si Si Si O Si Si Si Si O O O O O O Si O O O O O O O O O O Si Si Si O O Si O O Si O O O Si O O O O O Hf O O Hf O O O O Hf O O O O O O O Hf O Hf O Hf O O Hf O O Hf Hf Hf Hf O Hf Hf O O Hf O O Hf O O O O O O Hf Hf O Hf O O O O O Hf Hf Hf O O Hf O Hf O O Hf O O O O O O O O Tc Yb O O O O Tc O O O Tc Yb O Tc Yb O Yb O O O O O O", "tags": "1011010000011000100100010110010101111111100011011001010111101110100100012111122221221221111122111222111211122112121221212111211212122222122112221111111111111111111111111111", "positions_angstrom": [[2.549, 6.889, 10.212], [8.428, 9.501, 7.526], [1.212, 2.54, 9.738], [1.122, 6.05, 13.105], [6.46, 1.243, 6.049], [7.164, 6.554, 11.764], [7.334, 5.438, 5.766], [0.918, 10.482, 6.563], [5.293, 10.36, 8.294], [8.407, 6.592, 6.225], [3.147, 2.494, 6.132], [0.72, 3.548, 19.097], [6.578, 7.9, 11.074], [2.041, 4.934, 6.103], [6.105, 4.55, 8.016], [6.341, 0.931, 7.642], [5.186, 10.416, 9.888], [0.314, 2.493, 8.376], [7.405, 8.448, 8.221], [1.848, 9.931, 10.238], [0.814, 1.424, 7.286], [8.409, 8.034, 5.394], [5.873, 8.886, 7.833], [4.575, 5.14, 10.26], [0.693, 5.272, 6.97], [5.266, 10.39, 11.506], [5.65, 1.408, 12.026], [3.574, 0.929, 6.178], [9.287, 2.164, 8.769], [5.353, 2.771, 9.8], [3.861, 0.274, 7.653], [1.943, 1.329, 12.0], [2.281, 0.068, 5.665], [0.567, 9.447, 9.364], [2.684, 5.974, 13.618], [0.171, 5.096, 12.178], [3.73, 6.364, 12.438], [1.038, 6.62, 9.728], [9.067, 1.234, 10.078], [7.5, 5.076, 12.436], [2.223, 10.236, 11.8], [7.872, 6.982, 7.717], [10.147, 10.115, 5.615], [5.003, 0.852, 5.379], [6.351, 9.253, 11.998], [0.173, 7.964, 9.826], [0.218, 3.897, 7.635], [6.427, 2.396, 10.961], [1.388, 9.368, 12.851], [9.927, 5.966, 6.199], [1.153, 6.205, 8.198], [5.074, 7.616, 10.526], [7.592, 0.254, 5.389], [3.811, 10.011, 12.094], [3.555, 4.084, 8.143], [7.512, 1.322, 10.4], [3.172, 4.606, 14.254], [9.131, 5.065, 12.657], [0.883, 2.331, 11.336], [6.264, 4.364, 6.384], [3.963, 6.506, 10.852], [9.761, 10.323, 9.737], [0.25, 5.54, 10.624], [4.898, 4.13, 9.057], [9.851, 1.79, 11.392], [6.743, 2.852, 5.935], [3.355, 4.049, 6.517], [0.911, 3.662, 12.231], [0.94, 9.397, 7.767], [4.732, 4.597, 5.829], [8.635, 9.6, 5.916], [7.506, 8.38, 9.835], [4.526, 9.738, 23.562], [8.314, 9.731, 19.804], [10.317, 6.959, 15.545], [5.867, 4.437, 21.517], [9.579, 4.687, 19.983], [7.295, 0.992, 25.322], [1.997, 9.736, 23.356], [0.755, 2.739, 24.944], [7.295, 7.994, 25.334], [8.319, 6.304, 19.815], [7.294, 4.487, 25.328], [4.852, 4.492, 25.37], [4.46, 0.996, 19.931], [4.851, 7.986, 25.373], [4.53, 2.741, 23.557], [8.392, 8.005, 21.723], [8.411, 0.97, 21.688], [8.389, 4.533, 21.689], [3.158, 4.443, 21.694], [2.992, 9.595, 19.735], [6.0, 2.739, 24.951], [9.773, 9.738, 23.565], [4.417, 4.489, 20.047], [2.263, 8.011, 17.024], [7.026, 2.751, 21.219], [4.853, 0.991, 25.373], [7.246, 6.247, 23.373], [5.998, 9.738, 24.954], [0.576, 4.461, 21.415], [3.109, 8.011, 21.723], [9.46, 0.873, 19.926], [0.75, 6.239, 24.947], [1.783, 2.816, 21.308], [1.719, 9.798, 21.235], [0.592, 1.186, 21.106], [3.412, 7.989, 23.842], [5.994, 6.24, 24.954], [0.306, 6.347, 19.756], [1.245, 4.351, 16.578], [8.659, 7.99, 23.855], [2.553, 10.221, 15.724], [7.244, 9.74, 23.369], [6.956, 6.214, 21.287], [4.529, 6.241, 23.554], [10.107, 4.493, 25.375], [9.84, 9.884, 15.572], [2.048, 7.992, 25.32], [5.919, 1.035, 21.454], [9.775, 6.242, 23.561], [1.706, 6.304, 21.245], [6.928, 9.72, 21.297], [3.132, 0.943, 21.68], [3.415, 4.49, 23.839], [3.521, 4.17, 17.922], [5.56, 6.164, 19.755], [2.002, 2.741, 23.356], [5.506, 9.692, 19.854], [2.048, 4.486, 25.313], [4.424, 7.921, 20.107], [3.417, 0.989, 23.839], [8.663, 4.491, 23.854], [10.108, 0.99, 25.373], [9.777, 2.743, 23.561], [0.753, 9.736, 24.946], [0.594, 8.115, 21.461], [8.665, 0.99, 23.851], [2.048, 0.987, 25.31], [5.859, 7.932, 21.564], [9.608, 8.025, 20.054], [1.999, 6.245, 23.36], [10.106, 7.987, 25.378], [7.25, 2.745, 23.367], [9.335, 1.037, 17.763], [7.126, 10.546, 16.239], [1.797, 1.831, 17.268], [5.068, 2.308, 15.433], [0.379, 9.799, 19.476], [3.922, 7.572, 16.411], [2.129, 10.145, 17.822], [8.8, 1.912, 15.164], [9.354, 7.962, 17.895], [2.752, 7.208, 14.718], [5.593, 2.759, 19.671], [1.933, 3.455, 17.791], [4.888, 8.646, 15.485], [3.014, 2.622, 19.756], [9.404, 5.141, 17.646], [9.184, 6.63, 16.789], [4.608, 0.446, 15.908], [7.113, 3.773, 11.478], [8.747, 0.592, 16.176], [5.101, 4.242, 14.91], [7.643, 6.663, 16.135], [1.278, 8.786, 14.781], [4.095, 0.584, 17.943], [6.68, 4.881, 13.783], [3.086, 6.215, 19.841], [4.581, 7.935, 17.983], [8.611, 2.779, 19.805], [4.518, 5.977, 16.217]]}, "run_times": ["melt and quench of 2 cells with the learned potential PET-MAD, 64 runs (172 atoms): 3,918 to 6,129 s each on 4 vCPUs (AMD EPYC).", "r²SCAN relaxation in VASP, 125 runs (172 atoms): 1,512 to 23,569 s each on 16 vCPUs (AMD EPYC, Intel Xeon).", "HSE06 single point in VASP, 4 runs (172 atoms): 1,584 to 2,868 s each on 16 vCPUs (AMD EPYC).", "r²SCAN relaxation in VASP, with no result as it passed its time limit, 2 runs: 24,004 s each on 16 vCPUs (AMD EPYC)."]}